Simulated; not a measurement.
{"formula": "SrCaCdAsP", "space_group": "Cmc2_1", "property": "relaxed structure and formation energy", "method": {"name": "r²SCAN+rVV10", "program": "dft"}, "notes": ["A learned potential took the relaxation's first steps, and DFT finished it. No distortion of lower symmetry was looked for, except any that an order of spins or orbitals brings, so the crystal may be unstable against one.", "The hull is built from a list of measured and predicted phases of these elements, in the same method. Most of those were relaxed by a learned potential and then loosely by DFT, which in a few left the potential's cell as it was.", "Our list of phases has no other structure of this formula, so none was compared.", "The gap in r²SCAN+rVV10 is typically 20 to 30% too narrow, by our tests."], "structure": {"cell": {"a": 4.319, "b": 17.056, "c": 6.889}, "sites": [["Sr", "4a", 0, 0.1953, 0], ["Ca", "4a", 0, 0.0265, 0.3056], ["Cd", "4a", 0, 0.4032, 0.1415], ["As", "4a", 0, 0.1739, 0.5233], ["P", "4a", 0, 0.4427, 0.5174]], "relaxed_in": "r²SCAN+rVV10", "before_relaxation": {"source": "a calculated one from the Open Quantum Materials Database", "space_group": "Cmc2_1", "cell": {"a": 4.343, "b": 17.159, "c": 6.947}, "sites": [["Sr", "4a", 0, 0.1947, 0], ["Ca", "4a", 0, 0.0264, 0.3117], ["Cd", "4a", 0, 0.4029, 0.1465], ["As", "4a", 0, 0.1745, 0.5244], ["P", "4a", 0, 0.4424, 0.5234]]}}, "values": {"formation_energy_eV_per_atom": -1.144, "energy_above_hull_meV_per_atom": 1, "cohesive_energy_eV_per_atom": 3.56, "band_gap_eV": 1.25, "gap_is_direct": false, "least_direct_gap_eV": 1.29, "density_g_per_cm3": 4.53, "volume_Å3_per_atom": 25.37, "magnetic_order": "none", "dimensions_of_bonding": 3, "is_polar": true, "nearest_neighbours_Å": {"Cd–As": 2.66, "Cd–P": 2.68, "Ca–As": 2.93, "Sr–As": 3.11}, "neighbours": {"Sr": "4 As (2 at 3.11, 1 at 3.30 and 1 at 3.62 Å), 2 P at 3.20 Å and 1 Ca at 3.57 Å [SrAs₄P₂ octahedron, uneven bonds, angles 84 to 98°]", "Ca": "1 As at 2.93 Å, 4 P (2 at 2.97 and 2 at 2.98 Å) and 4 Cd (2 at 3.22 and 2 at 3.38 Å)", "Cd": "2 As at 2.66 Å, 2 P at 2.68 and 2.76 Å and 4 Ca (2 at 3.22 and 2 at 3.38 Å) [CdAs₂P₂ tetrahedron, angles 93 to 115°]", "As": "2 Cd at 2.66 Å (109° apart), 1 Ca at 2.93 Å and 4 Sr (2 at 3.11, 1 at 3.30 and 1 at 3.62 Å)", "P": "2 Cd at 2.68 and 2.76 Å, 4 Ca (2 at 2.97 and 2 at 2.98 Å) and 2 Sr at 3.20 Å"}, "shortest_distances_of_other_pairs_Å": {"Ca–Ca": 3.56, "Sr–Cd": 3.68}, "lowest_mixture_of_other_formulas": [{"formula": "SrCaCdAs2", "space_group": "Cmc2_1", "share_of_atoms": 0.5, "formation_energy_eV_per_atom": -1.166, "structure_is_from": "OQMD"}, {"formula": "SrCaCdP2", "space_group": "Cmc2_1", "share_of_atoms": 0.5, "formation_energy_eV_per_atom": -1.124, "structure_is_from": "OQMD"}], "energy_above_that_mixture_meV_per_atom": 1}, "notes_on_the_results": {"notes": ["Through its 4 As and 2 P, Sr shares a face with 1 Ca, edges with 6 Sr, 1 Ca and 3 Cd, and corners with 2 Sr (Sr–As–Sr 168°), 7 Ca and 6 Cd. Through its 1 As and 4 P, Ca shares a face with 1 Sr, edges with 1 Sr, 4 Ca and 4 Cd, and corners with 7 Sr, 4 Ca (Ca–P–Ca 140°) and 2 Cd. Through its 2 As and 2 P, Cd shares edges with 3 Sr and 4 Ca, and corners with 6 Sr, 2 Ca and 4 Cd (Cd–As/P–Cd 109 to 123°).", "The formation energy is relative to fcc Sr (ferromagnetic in r²SCAN+rVV10, unlike the real metal; the moments lower that metal by about 8 meV per Sr atom), fcc Ca, hcp Cd, grey As and black P (measured enthalpies usually start from red P or else from white P, which lies higher).", "No moments survive from a start with parallel spins.", "The band gap is indirect, from Γ to the zone-boundary point k = (0, 1, 0). The least direct gap lies at Γ. Here k is in the reciprocal axes of the conventional cell."], "on_the_method": {"known_error": "On compounds with a large volume per atom in our tests, it missed measured formation enthalpies by 0.06 eV per atom and volumes by 1.7% on average. Its competing phases and elements may have used any of our builds. Put on one zero, their energies agreed within 0.13 meV per atom in nine of ten, but about one magnetic run in fifty ended in another state."}}, "run_times": {"relaxation_and_ground_state": ["The learned potential PET-MAD, first guess at the structure, which DFT may not use (10 atoms): 10 s on 4 vCPUs (AMD EPYC).", "r²SCAN+rVV10 single point, 2 runs (10 atoms): 16 s (40 k-points, spin-polarised) and 20 s (162 k-points) on 4 vCPUs (AMD EPYC).", "r²SCAN+rVV10 relaxation (10 atoms, 40 k-points, 5 steps): 19 s on 4 vCPUs (AMD EPYC).", "r²SCAN+rVV10 single point with band energies (10 atoms, 48 k-points, bands at 62 k-points): 12 s on 16 vCPUs (AMD EPYC).", "r²SCAN+rVV10 single point with band energies (10 atoms, 48 k-points, bands at 9 k-points): 12 s on 4 vCPUs (AMD EPYC).", "Together these used 8.3 vCPU-minutes."]}}